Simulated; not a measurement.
{"formula": "TlPSe2S", "space_group": "Immm", "property": "band gap", "method": {"name": "HSE06, without phonons or spin–orbit coupling, but for the values that name the coupling", "program": "dft", "known_error": "In our tests on 150 semiconductors to which it gave 1 to 4 eV, HSE06 missed the measured gap by 0.3 eV on average, and was up to about 1 eV too narrow in ionic ones."}, "notes": ["HSE06's band edges were sought on its k-mesh, at points where the ground state's bands lie at or near their edges, and where its own levels pointed to a narrower gap. So a place that symmetry doesn't fix is usually taken from those bands, and is only rough.", "The change that spin–orbit coupling makes to the gap is from HSE06 made self-consistent with it.", "Coordinates of k are in the reciprocal axes of the conventional cell."], "structure": {"cell": {"a": 7.133, "b": 8.004, "c": 9.205}, "sites": [["Tl", "4g", 0, 0.2636, 0], ["P", "4i", 0, 0, 0.3395], ["Se", "8m", 0.2532, 0, 0.2162], ["S", "4h", 0, 0.1943, 0.5]], "relaxed_in": "r²SCAN+rVV10", "starting_structure": "a calculated one, made by putting other elements into a structure from the Materials Project or the Crystallography Open Database and relaxing it with the learned potential PET-OMat"}, "values": {"band_gap_eV": 1.86, "gap_type": "direct", "valence_top_at": "near k = (0, 0, 0.29)", "conduction_bottom_at": "near k = (0, 0, 0.29)", "least_direct_gap_eV": 1.86, "band_gap_with_spin_orbit_eV": 1.85, "least_direct_gap_with_spin_orbit_eV": 1.85}, "ground_state": {"method": "r²SCAN+rVV10", "program": "dft", "energy_above_hull_meV_per_atom": 7, "band_gap_eV": 1.25, "band_gap_with_spin_orbit_eV": 1.24, "magnetic_order": "none"}, "notes_on_the_results": {"notes": ["The conduction bands are as low at the zone-boundary point k = (0, 0.5, 0.5), to within 0.01 eV."]}, "run_times": {"this_property": ["HSE06 single point with band energies, 2 runs (10 atoms, bands at 4 k-points): 5 s (16 k-points) and 32 s (4×4×4 k-mesh) on 16 vCPUs.", "HSE06+SOC single point with band energies (10 atoms, 16 k-points, bands at 4 k-points): 51 s on 16 vCPUs (AMD EPYC).", "Together these used 23 vCPU-minutes."]}}